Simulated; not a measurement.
{"formula": "Y2Rh3CuGe4", "space_group": "P-4m2", "property": "optical response and colour of a metal", "method": {"name": "r²SCAN", "program": "dft", "known_error": "In our tests on 21 metals, its reflectance near 633 nm missed the measured one by 4 percentage points in the median, but by 19 to 28 in copper, TiN and AuAl₂, and in an earlier test by 38 in VN."}, "notes": ["The spectrum is that of independent particles, without local fields or spin–orbit coupling. The free electrons' damping isn't calculated, but taken as 0.1 eV. The transitions between bands are smeared by 0.1 eV, and their lifetimes, which would smooth peaks and dips, are left out.", "A reflectance is a flat surface's at normal incidence, and the colour is that of its mirror reflection in daylight. They and ε are means over polarisations. The film is free-standing and has that mean ε, and the sunlight is AM1.5G. The sphere is far smaller than the wavelength, and a value for a range is a mean over photon energy.", "The lowest plasmon is taken as the first energy at which ε₁ rises through zero with an ε₂ under 2, or under 5 if that zero is sharp. The strongest peak of energy loss can lie far higher. Over 8 eV ε₁ often grazes zero, so the plasmon can be many eV wide, and another zero could have counted. Its energy hasn't been tested against measurement."], "values": {"unscreened_plasma_energy_of_free_electrons_eV": 4.4, "least_unscreened_plasma_energy_over_polarisations_eV": 3.14, "polarisation_of_plasmon_and_onset": "across c", "lowest_plasmon_eV": 16.76, "interband_onset_eV": null, "reflectance_percent": {"450 nm": 39, "550 nm": 45, "633 nm": 56, "650 nm": 58}, "permittivity_at_633_nm": {"ε1": -5.3, "ε2": 9.6}, "interband_ε2": {"0.5 eV": 90, "0.75 eV": 62, "1 eV": 34, "1.25 eV": 24, "1.5 eV": 16, "2 eV": 9.3, "3 eV": 8.3, "5 eV": 7.5}, "plasmonic_quality_−ε1/ε2_at_633_nm": 0.55, "colour_CIELAB": {"L*": 74, "a*": 6, "b*": 8, "C*": 10}, "sunlight_absorbed_by_an_opaque_piece_percent": 38, "daylight_through_a_10_nm_film_percent": 42, "width_of_hyperbolic_range_eV": 0.0, "absorption_of_a_small_sphere_in_water_um2_per_um3": {"400 to 700 nm": 25, "700 to 1350 nm": 5.6}, "mean_interband_ε2_from_800_to_2500_nm": 42}, "structure": {"cell": {"a": 4.179, "c": 10.013}, "sites": [["Y", "2g", 0, 0.5, 0.2531], ["Rh", "1a", 0, 0, 0], ["Rh", "2g", 0, 0.5, 0.6278], ["Cu", "1b", 0.5, 0.5, 0], ["Ge", "1c", 0.5, 0.5, 0.5], ["Ge", "1d", 0, 0, 0.5], ["Ge", "2g", 0, 0.5, 0.8681]], "relaxed_in": "r²SCAN", "starting_structure": "a calculated one from the Alexandria database"}, "ground_state": {"method": "r²SCAN", "program": "dft", "energy_above_hull_meV_per_atom": 82, "magnetic_order": "none"}, "notes_on_the_results": {"notes": ["The free electrons' plasma energy is 4.40 eV (4.9 across c and 3.1 along c). The plasmon is given for light polarised across c, where the crystal conducts best. That polarisation's ε₁ first rises through zero at 2.69 eV, but with an ε₂ of 8.8 that is too damped to count as a plasmon. The lowest zero that is sharp, or has little loss, is the plasmon at 16.76 eV.", "For light polarised across c, the ε₂ of the transitions between bands is already over 1 at 0.3 eV, the lowest energy that is looked at, so no onset is given. A clear window, in which it stays under 1 just above the plasmon, is looked for only where the plasmon lies under 5 eV.", "At 633 nm, by axis, ε is −4.0 + 9.7i across c and −7.9 + 9.5i along c. Depending on the polarisation, it reflects 52% across c and 63% along c, a contrast of 11 points.", "The absorption of a small sphere of it in water has no strong, clear peak between 0.5 and 5 eV. The sphere's plasmon needs ε₁ near −3.5 and a small ε₂.", "From 4.05 eV to 4.51 eV, ε₁ is negative for one polarisation and positive for another, and that is the widest of several such stretches. But to count as hyperbolic it has to be larger in size than ε₂ in both, and no such range is 0.05 eV wide. Within that stretch it comes nearest at 4.32 eV, where ε is 1.7 + 7.1i across c and −0.26 + 8.8i along c."]}, "run_times": {"this_property": ["r²SCAN single point with independent-particle optics (10 atoms, 384 k-points, 192-point k-mesh for the optics, 155 bands, k·p interpolation between the k-points): 2.7 min on 4 vCPUs (Intel Xeon)."]}}